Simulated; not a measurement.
{"formula": "CaBeSiO4", "space_group": "Cm", "property": "effective masses", "method": {"name": "r²SCAN without spin–orbit coupling or phonons, as the bare bands' conductivity masses, averaged over each edge's carriers at 300 K", "program": "The DFT code and BoltzTraP2 26.3.1", "known_error": "In our tests against HSE06 with spin–orbit coupling, r²SCAN's mean masses were 8% off for the electrons of 12 semiconductors and 13% off for the holes of nine, which were mostly too light."}, "notes": ["A carrier's mass is the harmonic mean over directions.", "The distance to the next band is the least at one k-point, among the states within 0.1 eV of the edge.", "Coordinates of k are in the reciprocal axes of the conventional cell.", "The remaining notes are on the crystal's structure and ground state.", "The gap in r²SCAN is typically 20 to 30% too narrow, by our tests."], "structure": {"cell": {"a": 8.217, "b": 5.118, "c": 4.749, "beta": 125.01}, "sites": [["Ca", "2a", 0, 0, 0], ["Be", "2a", 0.2724, 0, 0.794], ["Si", "2a", 0.5177, 0, 0.5377], ["O", "2a", 0.3065, 0, 0.4931], ["O", "2a", 0.4848, 0, 0.1657], ["O", "4b", 0.1466, 0.2487, 0.7642]], "relaxed_in": "r²SCAN", "starting_structure": "a calculated one from the Alexandria database"}, "values": {"electron_mass_mₑ": 0.56, "electron_masses_by_direction_mₑ": {"at 7° from the normal to the ab plane": 0.53, "along b": 0.55, "at 7° from a": 0.6}, "electron_density_of_states_mass_mₑ": 0.55, "effective_density_of_conduction_states_at_300_K_per_cm3": 1e+19, "conduction_bottom_at": "Γ", "distance_to_the_next_conduction_band_eV": 2.08, "hole_mass_mₑ": 1.9, "hole_masses_by_direction_mₑ": {"along b": 1.0, "at 4° from the normal to the ab plane": 2.5, "at 4° from a": 5.4}, "hole_density_of_states_mass_mₑ": 2.3, "effective_density_of_valence_states_at_300_K_per_cm3": 8.6e+19, "valence_top_at": "zone-boundary point k = (1, 0, −0.5)", "distance_to_the_next_valence_band_eV": 0.7}, "ground_state": {"method": "r²SCAN", "program": "dft", "energy_above_hull_meV_per_atom": 69, "magnetic_order": "none"}, "run_times": {"this_property": ["r²SCAN single point with band energies, 5 runs (7 atoms, 5×5×5 k-mesh): from 15 s (bands at 288 k-points) to 18 s (bands at 320 k-points) on 4 vCPUs (Intel Xeon), summing to 82 s.", "BoltzTraP2, band interpolation and Boltzmann transport (7 atoms, 3 bands, 670 irreducible k-points): 12 s on 4 vCPUs (AMD EPYC).", "Together these used 6.3 vCPU-minutes."]}}